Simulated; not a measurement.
{"formula": "Ba2Cu3O6", "space_group": "P2/m", "property": "refractive index and optical absorption", "method": {"name": "r²SCAN by independent particles, moved to HSE06's gap, without excitons, local fields, phonons or spin–orbit coupling", "program": "dft", "known_error": "We have no test on magnets, and in our tests on 54 other crystals with direct gaps over 1.2 eV, it missed the refractive index measured below the gap by 3% on average."}, "notes": ["HSE06 can hold up moments and open a false gap in a compound of more than divalent copper that is really a metal.", "The onsets share the error of HSE06's gap. In our tests on nine magnetic oxides of copper, HSE06's gap was always wider than the measured one, by 1.4 eV on average.", "Coordinates of k are in the reciprocal axes of the conventional cell.", "The remaining notes are on the crystal's structure and ground state.", "r²SCAN can choose the wrong magnetic order, or give one to a crystal that really has none."], "caution": "Some of these results are doubtful; see the notes after them.", "values": {"refractive_index_at_long_wavelengths": 2.4, "electronic_permittivity": 5.95, "refractive_index_at_589_nm": 3.01, "refractive_index_at_589_nm_by_polarisation": {"at 5° from c": 2.19, "along b": 1.96, "nearly perpendicular to the bc plane": 4.89}, "birefringence_at_long_wavelengths": 0.999, "birefringence_at_589_nm": 2.934, "abbe_number": null, "onset_of_direct_absorption_at_1_per_μm_eV": 1.68, "onset_above_band_gap_eV": 0.02, "onset_of_direct_absorption_at_10_per_μm_eV": 1.86, "direct_absorption_at_589_nm_per_μm": 46, "efficiency_of_an_ideal_solar_cell_0.5_μm_thick_by_direct_absorption_percent": 28.3}, "structure": {"cell": {"a": 8.202, "b": 7.402, "c": 11.717, "beta": 103.64}, "sites": [["Ba", "2m", 0.0106, 0, 0.2492], ["Ba", "2m", 0.4543, 0, 0.2535], ["Ba", "2n", 0.1507, 0.5, 0.2473], ["Ba", "2n", 0.2908, 0.5, 0.7502], ["Cu", "2i", 0, 0.2504, 0], ["Cu", "2l", 0.5, 0.2444, 0.5], ["Cu", "4o", 0.1646, 0.2519, 0.5], ["Cu", "4o", 0.3334, 0.2484, -0.0002], ["O", "4o", 0.0366, 0.2698, 0.6092], ["O", "4o", 0.136, 0.2651, 0.8881], ["O", "4o", 0.2117, 0.2359, 0.1114], ["O", "4o", 0.2842, 0.2306, 0.3877], ["O", "4o", 0.3616, 0.2451, 0.6089], ["O", "4o", 0.4645, 0.2472, 0.8933]], "relaxed_in": "r²SCAN", "starting_structure": "a calculated one from the Alexandria database"}, "ground_state": {"method": "r²SCAN", "program": "dft", "energy_above_hull_meV_per_atom": 0, "magnetic_order": "antiferromagnetic"}, "notes_on_the_results": {"notes": ["Every transition is moved up by 1.49 eV, which makes the least direct gap 1.68 eV, as in HSE06. That is also its band gap, to within 0.02 eV.", "The transition across r²SCAN's least direct gap, at the zone-boundary point k = (0, 0.5, 0), is weak: its Kane energy 2|p|²/m is 0.02 eV, as a mean over polarisations. No transition at that point up to 3.0 eV higher has a mean Kane energy of 1 eV.", "Some polarisation reaches 1 per μm at 1.68 eV, and at 1.78 eV all of them do, a spread of 0.10 eV. The first polarisation lies perpendicular to the ab plane and the last at 6° from a, 85° apart.", "Up to 9 eV, the mean ε₂, smoothed by 0.1 eV, has peaks of 11 at 2.0 eV, 5.3 at 4.9 eV, 2.9 at 6.7 eV and 3.4 at 7.9 eV.", "Light of 589 nm lies above the direct gap, so the index there is the real part of a complex one, which we haven't tested and which can change fast with the wavelength. The mean index doesn't rise from 656 nm to 486, where it is 4.32 and 1.38, so it has no Abbe number.", "The mean indices, the absorption, its onsets and the efficiency are from n and k averaged over the three principal polarisations, whose permittivities are the eigenvalues of the complex tensor. The electronic permittivity is the mean of those eigenvalues in the static limit, and so needn't be the mean index squared. At 589 nm the three polarisations have indices of 1.96, 2.19 and 4.89, and coefficients 4πk/λ of 17, 46 and 76 per μm. The onsets that are given for single polarisations are for linear ones, which needn't be these. Where the polarisations differ much, a real film or powder can be far from their mean, depending on its grains' size and orientation. Strong transitions at lower photon energies push at least one polarisation's ε₁ near or below zero there. Local fields and those transitions' lifetimes would move and weaken that resonance, so the values at this wavelength are only rough.", "Sunlight (AM1.5G) offers 23.6 mA/cm² above the band gap of 1.66 eV, of which a film 500 nm thick on a mirror, with no reflection at its front, absorbs 22.6. With only the radiative loss of a perfect absorber with that gap, a film's efficiency would be 28.3%. That is as uncertain as the absorption near the edge.", "The shift exceeds the gap that it corrects, so the strength of the absorption near the edge is uncertain. Where that absorption is strong, the index is uncertain too, even at long wavelengths. In a magnet one shift for all transitions is crude, and those within an ion's own shell, which colour many such crystals, are missing.", "The remaining notes are on the crystal's structure and ground state.", "Without a U, the gap in r²SCAN of a compound with moments on an open d shell can be several times too narrow."]}, "run_times": {"this_property": ["HSE06 single point with band energies (44 atoms, 12 k-points, bands at 6 k-points, spin-polarised): 92 s on 32 vCPUs (AMD EPYC).", "r²SCAN single point with independent-particle optics (44 atoms, 60 k-points, 30-point k-mesh for the optics, 408 bands, k·p interpolation between the k-points, spin-polarised): 3.5 min on 16 vCPUs (AMD EPYC).", "r²SCAN single point with independent-particle optics (44 atoms, 60 k-points, 1 k-point for the optics, 91 empty bands, spin-polarised): 4.4 min on 16 vCPUs (AMD EPYC).", "Together these used 2.9 vCPU-hours."]}}